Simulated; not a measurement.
{"formula": "In3MoO7", "space_group": "P2_1", "property": "electronic permittivity and Born charges", "method": {"name": "HSE06 perturbation theory, with the ions held, on the structure from r²SCAN+U (U = 2.7 eV on Mo), in its magnetic order and averaged over that order's domains", "program": "dft", "known_error": "In our tests of HSE06 on 15 magnetic insulators, beside four in which it gave no value or didn't finish, the electronic permittivity was typically 6% from the measured one, and no crystal's mean error was much over 10%, except in two compounds of Eu, whose values were 20 and 51% too high, but no tested crystal had a moment on a 4d or 5d metal."}, "notes": ["The indices and the reflectance, at normal incidence, hold well below the gap and above the vibrations, and the polarisability is by Clausius and Mossotti's relation. A single permittivity is a mean over directions, and the single index and the reflectance follow from the mean electronic permittivity. The principal indices are listed lowest first, and the birefringence is their spread.", "Tensors have x along a and y in the plane of a and b, and a Born tensor is that of the atom at its site's listed position, with a row for each direction of the field. An element's sites are numbered in the structure's order.", "The structure's stability wasn't tested in HSE06.", "The remaining notes are on the crystal's structure and ground state.", "The gap in r²SCAN+U may be too narrow, but a U on Mo or W can also open a gap in a crystal that is really a metal.", "r²SCAN+U can choose the wrong magnetic order, or give one to a crystal that really has none.", "A U can give moments to a compound with one d electron that really has none, as it does the metal SrVO₃, and VO₂, whose ions really pair.", "With a U, an order of the d orbitals can distort a crystal far more than it really does."], "caution": "Some of these results are doubtful; see the notes after them.", "structure": {"cell": {"a": 6.093, "b": 7.248, "c": 6.379, "beta": 108.63}, "sites": [["In", "2a", 0.0024, 0, 0.0234], ["In", "2a", 0.4616, 0.9893, 0.5022], ["In", "2a", 0.488, 0.25, 0.9779], ["Mo", "2a", 0.0016, 0.7556, 0.5032], ["O", "2a", 0.0684, 0.0001, 0.4133], ["O", "2a", 0.1045, 0.2291, 0.8473], ["O", "2a", 0.1137, 0.7788, 0.8334], ["O", "2a", 0.2871, 0.6898, 0.4997], ["O", "2a", 0.3188, 0.2743, 0.5548], ["O", "2a", 0.3809, 0.0032, 0.1576], ["O", "2a", 0.3875, 0.4919, 0.1466]], "relaxed_in": "r²SCAN+U (U = 2.7 eV on Mo)", "starting_structure": "a calculated one from the Alexandria database"}, "values": {"electronic_permittivity": 5.05, "refractive_index": 2.25, "principal_refractive_indices": [2.212, 2.214, 2.314], "birefringence": 0.102, "reflectance_below_the_gap": 0.147, "electronic_polarisability_Å3_per_formula_unit": 18.3, "electronic_permittivity_tensor": [[5.34, 0, 0.08], [0, 4.9, 0], [0.08, 0, 4.91]], "born_charges_e": [{"site": "In1", "mean": 3.64, "tensor": [[3.73, 0.06, -0.21], [0.02, 3.59, -0.12], [-0.44, 0.19, 3.6]]}, {"site": "In2", "mean": 3.89, "tensor": [[4.78, 0.03, -0.16], [0.12, 3.43, 0.17], [0.03, -0.04, 3.47]]}, {"site": "In3", "mean": 3.58, "tensor": [[3.59, 0.08, 0.47], [0.04, 3.74, -0.01], [0.45, -0.12, 3.39]]}, {"site": "Mo", "mean": 6.53, "tensor": [[7.6, 0.05, 0.29], [0.55, 6.09, -1.16], [0.4, -0.48, 5.91]]}, {"site": "O1", "mean": -2.66, "tensor": [[-1.92, -0.07, 0.17], [-0.16, -4.65, 0.16], [0.16, 0.09, -1.41]]}, {"site": "O2", "mean": -2.34, "tensor": [[-1.87, -0.06, -0.04], [-0.02, -1.98, 0.32], [0.15, 0.26, -3.16]]}, {"site": "O3", "mean": -2.54, "tensor": [[-1.85, 0.04, -0.03], [0.01, -1.87, -0.36], [-0.05, -0.24, -3.89]]}, {"site": "O4", "mean": -2.65, "tensor": [[-4.61, 0.56, 0.04], [0.77, -1.99, 0.06], [-0.08, -0.01, -1.35]]}, {"site": "O5", "mean": -2.86, "tensor": [[-4.75, -0.03, -0.44], [-0.54, -2.07, -0.16], [-0.49, -0.02, -1.78]]}, {"site": "O6", "mean": -2.3, "tensor": [[-2.42, 0.09, -0.04], [-0.01, -2.14, 0.07], [0.12, 0.08, -2.35]]}, {"site": "O7", "mean": -2.29, "tensor": [[-2.28, -0.08, -0.04], [0, -2.15, -0.09], [-0.25, 0, -2.43]]}]}, "ground_state": {"method": "r²SCAN+U", "program": "dft", "energy_above_hull_meV_per_atom": 81, "magnetic_order": "ferromagnetic", "kind_of_order_is_decided_in_this_method": false}, "notes_on_the_results": {"notes": ["Where the gap without exact exchange is narrow or closed, as it is here, HSE06's electronic permittivity can be far off.", "The remaining notes are on the crystal's structure and ground state.", "The crystal's relaxation began in space group C222_1 with 22 atoms in the primitive cell, and didn't keep that symmetry.", "The magnetic order is undecided, since an order that lay near or below parallel spins in rougher runs has no final run on this structure."]}, "run_times": {"this_property": ["HSE06 single point (22 atoms, 3×3×3 k-mesh, spin-polarised): 9.9 min on 16 vCPUs (Intel Xeon).", "HSE06 DFPT permittivity and Born charges with their ground state (22 atoms, 3×3×3 k-mesh, further k-points of its own for the field's response, spin-polarised): 12 min on 32 vCPUs (Intel Xeon).", "Together these used 9.2 vCPU-hours."]}}